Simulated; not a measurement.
{"formula": "SrSi7N10", "space_group": "Pc", "property": "spin–orbit splittings at the band edges", "method": {"name": "r²SCAN with spin–orbit coupling", "program": "dft", "known_error": "In our tests on 11 semiconductors with no atom heavier than tellurium, r²SCAN's split-off energies were typically 5% under the measured ones (in Carrier and Wei, arXiv:cond-mat/0403409), while its gaps are usually too narrow, and its spin splittings have had only one test against measurement (Sakano et al., arXiv:1205.3005)."}, "notes": ["The bands, and so the gap, were made self-consistent with spin–orbit coupling, with no atom moved.", "Coordinates of k are in the reciprocal axes of the conventional cell.", "The remaining notes are on the crystal's structure and ground state.", "The gap in r²SCAN is typically 20 to 30% too narrow, by our tests."], "structure": {"cell": {"a": 6.835, "b": 6.729, "c": 9.61, "beta": 106.11}, "sites": [["Sr", "2a", 0.005, 0.0507, 0.0054], ["Si", "2a", 0.1015, 0.3761, 0.3556], ["Si", "2a", 0.2852, 0.3654, 0.6721], ["Si", "2a", 0.4121, 0.0258, 0.3372], ["Si", "2a", 0.467, 0.3708, 0.9773], ["Si", "2a", 0.5972, 0.0267, 0.649], ["Si", "2a", 0.6548, 0.3805, 0.2811], ["Si", "2a", 0.8419, 0.395, 0.5913], ["N", "2a", 0.0635, 0.3821, 0.532], ["N", "2a", 0.2037, 0.156, 0.3335], ["N", "2a", 0.2471, 0.416, 0.8405], ["N", "2a", 0.3827, 0.1317, 0.6879], ["N", "2a", 0.4524, 0.4619, 0.1411], ["N", "2a", 0.5043, 0.1175, 0.9931], ["N", "2a", 0.6319, 0.1298, 0.3006], ["N", "2a", 0.6644, 0.4986, 0.4406], ["N", "2a", 0.7952, 0.1659, 0.6437], ["N", "2a", 0.872, 0.422, 0.2263]], "relaxed_in": "r²SCAN", "starting_structure": "a calculated one from the Materials Project"}, "values": {"r²SCAN_gap_without_the_coupling_eV": 4.55, "r²SCAN_gap_with_the_coupling_eV": 4.55, "valence_top_at": "zone-boundary point k = (0.5, 0.5, 0)", "conduction_bottom_at": "Γ", "valence_spin_splitting_meV": 0, "valence_spin_splitting_coefficient_α_eV_Å": "under 0.05", "conduction_spin_splitting_meV": 0, "conduction_spin_splitting_coefficient_α_eV_Å": "under 0.05"}, "ground_state": {"method": "r²SCAN", "program": "dft", "energy_above_hull_meV_per_atom": 16, "magnetic_order": "none"}, "notes_on_the_results": {"notes": ["Without the coupling, neither edge is a threefold level that lies clear of the other bands, so no split-off energy is given.", "Spins at the valence edge: the band's two branches lie within 1 meV of each other. Near the zone-boundary point k = (0.5, 0.5, 0) they have no splitting that is linear in k, or one with a coefficient under 0.05 eV Å.", "Spins at the conduction edge: the band's two branches lie within 1 meV of each other. Near Γ they have no splitting that is linear in k, or one with a coefficient under 0.05 eV Å."]}, "run_times": {"this_property": ["r²SCAN+SOC single point with band energies (36 atoms, 24 k-points, with a search for the band edges over many further k-points): 2.4 min on 16 vCPUs (Intel Xeon)."]}}